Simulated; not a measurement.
{"formula": "Hf2Ru3Sb2", "space_group": "R3m", "property": "orbital make-up of the electronic states", "method": {"name": "r²SCAN, with Löwdin's projections of the states", "program": "our DFT code", "known_error": "In our tests on 61 crystals, our DFT code and VASP agreed within 0.05 eV on a centre and 1 point on a share nine times in ten, but another choice of orbitals often changes a share by 10 to 60% of itself, and typically moves a centre by 0.1 eV, or by 0.3 for an early metal's d and 0.7 for a metal's p."}, "notes": ["Our DFT code projects the states on free atoms' orbitals, made orthogonal by Löwdin's method, and our own script averages over energy, so counts and shares are approximate.", "A shell's centre is the mean energy of the middle 80% of its filled states, over all its element's atoms, and its marks are the means around their 10% and 90% points. Its count includes its share of the bonds, so a formally empty shell has one too.", "Energies are from the valence-band top, and states are counted down to −12 eV, or −17 for Hf 5d, Sb 5s and Sb 5p. A shell may have gaps between its marks, so its centre is a mean and needn't be a level. Weight in a distant band can pull a mark far out, and the centre too.", "The shares of the highest filled and the lowest empty state are means over any states that are degenerate with them. Those within 0.3 eV can differ, since a flatter band nearby can outweigh that state.", "The rest of the states lies in shells that aren't named, such as most elements' outer s, or in no orbital, as between the atoms. Most metals' empty p shells aren't projected on, so their neighbours' counts and shares take in part of that weight.", "These states are calculated without spin–orbit coupling, which would split Hf 5d and Sb 5p."], "caution": "The crystal's structure or ground state is in some doubt; see the notes after the results.", "structure": {"cell": {"a": 4.481, "c": 21.853}, "sites": [["Hf", "3a", 0, 0, 0], ["Hf", "3a", 0, 0, 0.4928], ["Ru", "3a", 0, 0, 0.1245], ["Ru", "3a", 0, 0, 0.6189], ["Ru", "3a", 0, 0, 0.8731], ["Sb", "3a", 0, 0, 0.2517], ["Sb", "3a", 0, 0, 0.7433]], "relaxed_in": "r²SCAN", "starting_structure": "a calculated one from the Open Quantum Materials Database"}, "values": {"filled_shells": {"Hf 5d": {"electrons_per_atom": 3.0, "centre_eV": -2.97, "lower_mark_eV": -6.8, "upper_mark_eV": -1.0}, "Ru 4d": {"electrons_per_atom": 7.6, "centre_eV": -2.71, "lower_mark_eV": -5.1, "upper_mark_eV": -1.2}, "Sb 5s": {"electrons_per_atom": 1.4, "centre_eV": -10.9, "lower_mark_eV": -11.7, "upper_mark_eV": -6.8}, "Sb 5p": {"electrons_per_atom": 3.3, "centre_eV": -4.6, "lower_mark_eV": -6.4, "upper_mark_eV": -1.6}}, "shares_within_0.3_eV_of_the_valence_band_top_percent": {"Hf 5d": 55, "Ru 4d": 28, "Sb 5p": 8, "the rest": 9}, "shares_within_0.3_eV_of_the_conduction_band_bottom_percent": {"Ru 4d": 65, "Sb 5p": 15, "Hf 5d": 13, "Sb 5s": 2, "the rest": 5}, "shares_of_the_highest_filled_state_percent": {"Hf 5d": 70, "Ru 4d": 14, "Sb 5p": 4, "Sb 5s": 1, "the rest": 11}, "shares_of_the_lowest_empty_state_percent": {"Ru 4d": 68, "Hf 5d": 15, "Sb 5p": 11, "Sb 5s": 1, "the rest": 5}}, "ground_state": {"method": "r²SCAN", "program": "our DFT code", "energy_above_hull_meV_per_atom": 0, "magnetic_order": "none"}, "notes_on_the_results": {"notes": ["The remaining notes are on the crystal's structure and ground state.", "Without spin–orbit coupling, a narrow gap in r²SCAN of a compound of Sb, Te, Hg or Tl can be too wide as well as too narrow."]}, "run_times": {"this_property": ["Our DFT code, r²SCAN single point with density of states (7 atoms, 8×8×8 k-mesh, 15×15×15 k-mesh for the density of states): 42 s on 16 vCPUs (AMD EPYC)."]}}